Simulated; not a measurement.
{"subject": "Zn₂SnO₄ with F on 3.12% of the O sites (1.5×10²¹ cm⁻³)", "series": ["Dopants on 3.12% of the O sites of Zn₂SnO₄ (1.5×10²¹ cm⁻³)", "F on O in Zn₂SnO₄"], "host": {"name": "Zn₂SnO₄", "space_group": "P4_122", "conventional_vectors_ang": {"a": [6.133, 0.0, 0.0], "b": [0.0, 6.133, 0.0], "c": [0.0, 0.0, 8.615]}, "about": "Its lattice was relaxed beforehand in our DFT code, with r²SCAN. It's an inverse spinel with its octahedral Zn and Sn ordered.", "conduction_edge_at": "Γ", "valence_edge_at": "0.56 of the way from Γ to Z"}, "cell": {"about": "One neutral dopant in a periodic cell with the undoped lattice, so the dopants form an ordered array, all of them substitutional, with no pairs, clusters or compensating defects. It doesn't show whether so much can be dissolved, or how much of it would be active in a real sample. In particular, one neutral dopant can't form a negative DX centre by taking another's electron.", "formula": "Zn16Sn8O31F", "nearest_dopants_apart_ang": 8.7, "vectors_ang": [[6.133, 6.133, 0.0], [-6.133, 6.133, 0.0], [0.0, 6.133, 8.615]]}, "structure": {"method": "r²SCAN in VASP 6.6.1 (our patched build), on a k-mesh of 3×3×3, through Γ, with our own optimiser. PBEsol first relaxed 12 starts with no symmetry in a cell of 56 atoms: the dopant on each of the 2 distinct sites, and on the best one or two, with its neighbours moved out or in, with a bond broken in either of two ways, and shaken. r²SCAN then relaxed the lowest few there, each with the symmetry that it nearly had, and the best once more with no symmetry and a bond stretched. A form with less symmetry is taken only if it's lower by about 0.03 eV. In r²SCAN, a dopant whose valence differs from the replaced atom's began with a moment, and unless one is given lost it, or was lower without it. A hybrid's own relaxation, which wasn't run, might trap a carrier that this leaves free.", "site": "O 8d, beside 3 Zn and 1 Sn", "point_group": "1", "keeps_the_site's_symmetry": true, "dopant's_move_ang": 0.13, "bonds_ang": ["Zn 2.121", "Sn 2.162", "Zn 2.253", "Zn 2.364"], "the_replaced_atom's_bonds_ang": ["Zn 1.973", "Sn 2.035", "Zn 2.049", "Zn 2.109"], "atoms_near_the_dopant_ang": ["F 0.000 0.000 0.000", "Zn -1.763 -0.030 -1.179", "Sn 1.523 1.534 0.068", "Zn 1.522 -1.660 0.077", "Zn 0.052 -0.223 2.353", "O 2.895 -0.036 0.131", "O 1.542 1.294 2.115", "O 0.079 2.942 0.000", "O 1.586 1.602 -1.998", "O 1.575 -1.636 -2.010", "O -1.518 1.302 2.286", "O 1.565 -1.529 2.128", "O -1.506 -1.512 2.255", "O 0.099 -3.116 0.001", "O -1.546 -1.654 -2.179", "O -1.561 1.619 -2.200", "O -3.207 -0.022 0.132", "Zn -1.529 2.958 1.144", "Zn 1.568 -0.040 -3.177", "Zn 0.019 -2.970 -2.093", "Zn -1.508 -3.128 1.135", "Sn -3.039 -0.171 2.207", "Zn 0.016 3.154 -2.101", "Sn 3.094 -0.172 2.218"], "other_forms": [{"energy_over_it_eV": 0.25, "site": "O 8d, beside 2 Zn and 2 Sn", "point_group": "1", "keeps_the_site's_symmetry": true, "dopant's_move_ang": 0.13, "bonds_ang": ["Zn 2.166", "Sn 2.223", "Sn 2.297", "Zn 2.444"]}], "notes": ["Another site or form lies close, and the other methods might prefer it."]}, "lattice_strain": {"method": "r²SCAN in VASP 6.6.1 (our patched build): the doped cell's stress, less the undoped cell's and corrected for the plane waves' cutoff and the forces left on its atoms, over the host's stiffness. This is the strain that would free the cell, to first order, averaged over the dopant's orientations. It includes the free carriers' own effect. The bands below are at the undoped lattice, and the gap's further change is the undoped host's under this strain, in r²SCAN.", "known_error": "Against measured lattices, for 17 dopants in Si, Ge, diamond, GaAs, GaSb and two oxides, the median error in the strain over the dopants' density was 0.25 Å³, or 9%, with every sign right, which passed our check. In those oxides, Nb's in SrTiO₃ was 1% too large, and Sn's in In₂O₃ 37% too small. It has no layered host.", "mean_linear_strain_percent": 0.381, "by_axis_percent": {"across c": 0.325, "along c": 0.494}, "linear_strain_over_the_dopants'_density_ang3": 2.47, "gap's_further_change_eV": -0.051}, "bands": {"method": "Each method is a self-consistent run in VASP 6.6.1 (our patched build) on the structure above, with a Gaussian smearing of 0.08 eV and no spin–orbit coupling. Our own script unfolds its orbitals by projecting them on the host's Bloch states. A doped cell's band edge is where most of the weight of the host's edge state has gone, so the dopant's own states may lie in the gap beyond it. Where the dopant splits degenerate states, an edge or valley is the mean of those that fold onto one k-point of the cell. Changes are from the same cell with no dopant, and an edge's own shift is against the mean potential at the cores of the host's atoms beyond the dopant's neighbours. A share on an atom is that of the weight within all the atoms' spheres. Carriers count as free where over half of their orbital (or 35%, if that gives a whole number of them) lies on the host's few states nearest the edge, or nearly all on its nearest dozen, and the edge itself holds some. Two filled orbitals that share one such state evenly count as one. The plane waves reach 430 eV, with the PAW files F, O_GW, Sn_d and Zn_GW. The undoped host's Fermi surface for that many carriers comes from fine k-meshes of its primitive cell, in the same method, at 0 K, and gives the rigid bands' values. The unfolded band's shift and slope at one pair of k-points then give the values with the dopant, and those with the same carriers in a uniform background in its place. Those points lie away from the array's Bragg planes, on HSE06's surface for the nearest of 0.5, 1, 2 or 3 carriers in the cell. An ordered array also slows an orbital just by mixing in the host's states that it folds nearby, as a random alloy wouldn't. So the slope is divided by that which the same mixture of up to 14 of the nearest would have in the rigid bands. The Fermi level and the edges keep the array's repulsion between those states, except among nearly level ones, whose mean is taken. The optical mass is ne²/ε₀ωp², with ωp unscreened, so a measured plasma edge lies lower by about √ε∞. It has no enhancement by phonons. None of these functionals has the carriers' dynamical screening, which narrows a real doped crystal's gap, and only the hybrid has part of their exchange. The absorption edge is the lowest vertical transition that the carriers don't block, whether or not it's allowed, with no excitons or band tails. The band that holds no carriers is taken to shift as its edge does. The array folds host states near the conduction edge onto each other, and the dopant's self-consistent potential mixes them. The scattering potential is the root-mean-square matrix element between those that first become nearly level, about 1.69 eV from the edge and 0.81 Å⁻¹ apart, times the cell's volume. Where a second band is nearly level at the same wavevector, the mean includes the element with it too, which may be zero by symmetry. In the Born approximation the rate of scattering between them goes as its square. It isn't a mobility, and says nothing of scattering between other states. It's left out where the dopant mixes them strongly with further levels.", "known_error": "The masses missed our check against measured plasma energies: for 10 pairs of host and dopant, HSE06's median error was 32%, and the meta-GGAs' 19 to 34%. In HSE06, Mo in In₂O₃ got no mass, and counts as a miss. P in Ge was within 1%, Sn in In₂O₃ about 10% too light, C in GaAs 45% too heavy, and Nb in SrTiO₃ 65% too light. Two labs' masses for Al in ZnO themselves differ by a factor of 1.8. The rise of the absorption edge, or of the Fermi level over the valence edge, missed our check: for 10 donors in oxides and GaN, HSE06's was always above the measured one, by a median of 0.24 eV, or 82%, and the meta-GGAs' by 0.23 to 0.29 eV. It had the right order in 39 of the 41 pairs of one lab's samples that differ by over 0.05 eV. The gap's narrowing by carriers missed our check: for Si in β-Ga₂O₃ and Zn in GaAs, HSE06 gave only about 12% of that inferred from measurements, and the meta-GGAs about 5%. In our tests on F in ZnO and Al in Si, a cutoff of 620 eV with finer grids moved the meta-GGAs' change of gap, Fermi level and mass by at most 1%. For Al in 54 atoms of Si, a finer k-mesh moved HSE06's by 3%, 1% and under 1%. The array's shape matters. For 147 dopants in two shapes of cell, scaled to one concentration, r²SCAN's change of gap differed by a median of 0.012 eV (28% of it), and for one in ten by over 0.04 eV, or more than its own size. Between two shapes of cell, for 120 donors and acceptors in r²SCAN, the dopant's effect on the Fermi level differed by a median of 0.006 eV (2% of its depth), and for one in ten by over 0.04 eV (9%). Its effect on the mass differed by under 4% of the mass for nine in ten. ", "HSE06, a screened hybrid": {"k_mesh": "2×2×2, shifted off Γ", "spin": "It was run without spin.", "outcome": "Each dopant gives 1 free electron to the host's conduction band, or 1.5×10²¹ cm⁻³.", "undoped_gap_eV": 3.226, "gap_change_eV": -0.218, "conduction_edge": {"shift_eV": -0.262, "weight_kept_percent": 99, "on_the_dopant_percent": 0.8}, "valence_edge": {"shift_eV": -0.045, "weight_kept_percent": 92, "on_the_dopant_percent": 0.0, "split_between": [{"shift_eV": -0.216, "weight_percent": 8}, {"shift_eV": -0.005, "weight_percent": 76}]}, "free_electrons": {"with_the_dopant": {"fermi_level_above_the_conduction_edge_eV": 1.413, "fermi_level_above_the_valence_edge_eV": 4.421, "absorption_edge's_rise_eV": 1.193, "optical_mass_in_electron_masses": 0.444, "unscreened_plasma_energy_eV": 2.19}, "undoped_in_a_uniform_background": {"gap_change_eV": -0.165, "fermi_level_above_the_conduction_edge_eV": 1.439, "absorption_edge's_rise_eV": 1.273, "optical_mass_in_electron_masses": 0.436, "unscreened_plasma_energy_eV": 2.21}, "undoped_with_rigid_bands": {"fermi_level_above_the_conduction_edge_eV": 1.385, "absorption_edge's_rise_eV": 1.383, "optical_mass_in_electron_masses": 0.45, "optical_mass_by_axis": {"across c": 0.456, "along c": 0.439}, "unscreened_plasma_energy_eV": 2.17, "states_at_the_fermi_level_per_eV_cm3": 2.2e+21}}, "band_at_the_fermi_surface": {"slope_over_the_undoped_band's": 1.01, "with_only_the_seven_nearest_put_down_to_the_array": 1.01, "with_the_array's_own_slowing": 1.0, "weight_kept_percent": 98, "on_the_dopant_percent": 1.2, "mostly_in_its_shell": "p", "on_the_replaced_atom_when_undoped_percent": 1.6}, "scattering_potential_for_electrons_eV_ang3": 16.0}, "r²SCAN, a meta-GGA": {"k_mesh": "4×4×4, shifted off Γ", "spin": "It was run without spin.", "outcome": "Each dopant gives 1 free electron to the host's conduction band, or 1.5×10²¹ cm⁻³.", "undoped_gap_eV": 2.006, "gap_change_eV": -0.074, "conduction_edge": {"shift_eV": -0.122, "weight_kept_percent": 99, "on_the_dopant_percent": 0.8}, "valence_edge": {"shift_eV": -0.047, "weight_kept_percent": 93, "on_the_dopant_percent": 0.1, "split_between": [{"shift_eV": -0.217, "weight_percent": 8}, {"shift_eV": -0.033, "weight_percent": 41}, {"shift_eV": 0.022, "weight_percent": 36}]}, "free_electrons": {"with_the_dopant": {"fermi_level_above_the_conduction_edge_eV": 1.366, "fermi_level_above_the_valence_edge_eV": 3.297, "absorption_edge's_rise_eV": 1.284, "optical_mass_in_electron_masses": 0.474, "unscreened_plasma_energy_eV": 2.12}, "undoped_in_a_uniform_background": {"gap_change_eV": -0.021, "fermi_level_above_the_conduction_edge_eV": 1.388, "absorption_edge's_rise_eV": 1.361, "optical_mass_in_electron_masses": 0.465, "unscreened_plasma_energy_eV": 2.14}, "undoped_with_rigid_bands": {"fermi_level_above_the_conduction_edge_eV": 1.38, "absorption_edge's_rise_eV": 1.374, "optical_mass_in_electron_masses": 0.467, "optical_mass_by_axis": {"across c": 0.473, "along c": 0.455}, "unscreened_plasma_energy_eV": 2.13, "states_at_the_fermi_level_per_eV_cm3": 2.2e+21}, "rigid_bands'_change_with_spin_orbit_coupling": {"fermi_level's_depth_eV": 0.0, "optical_mass_percent": 0}}, "band_at_the_fermi_surface": {"slope_over_the_undoped_band's": 0.99, "with_only_the_seven_nearest_put_down_to_the_array": 0.99, "with_the_array's_own_slowing": 0.98, "weight_kept_percent": 98, "on_the_dopant_percent": 1.2, "mostly_in_its_shell": "p", "on_the_replaced_atom_when_undoped_percent": 1.7}, "scattering_potential_for_electrons_eV_ang3": 12.0}, "TASK, a meta-GGA made for band gaps": {"k_mesh": "4×4×4, shifted off Γ", "spin": "It was run without spin.", "outcome": "Each dopant gives 1 free electron to the host's conduction band, or 1.5×10²¹ cm⁻³.", "undoped_gap_eV": 2.892, "gap_change_eV": -0.105, "conduction_edge": {"shift_eV": -0.157, "weight_kept_percent": 99, "on_the_dopant_percent": 0.8}, "valence_edge": {"shift_eV": -0.052, "weight_kept_percent": 93, "on_the_dopant_percent": 0.0, "split_between": [{"shift_eV": -0.041, "weight_percent": 40}, {"shift_eV": 0.019, "weight_percent": 37}]}, "free_electrons": {"with_the_dopant": {"fermi_level_above_the_conduction_edge_eV": 1.273, "fermi_level_above_the_valence_edge_eV": 4.059, "absorption_edge's_rise_eV": 1.159, "optical_mass_in_electron_masses": 0.488, "unscreened_plasma_energy_eV": 2.09}, "undoped_in_a_uniform_background": {"gap_change_eV": -0.055, "fermi_level_above_the_conduction_edge_eV": 1.301, "absorption_edge's_rise_eV": 1.237, "optical_mass_in_electron_masses": 0.477, "unscreened_plasma_energy_eV": 2.11}, "undoped_with_rigid_bands": {"fermi_level_above_the_conduction_edge_eV": 1.286, "absorption_edge's_rise_eV": 1.278, "optical_mass_in_electron_masses": 0.483, "optical_mass_by_axis": {"across c": 0.489, "along c": 0.472}, "unscreened_plasma_energy_eV": 2.1, "states_at_the_fermi_level_per_eV_cm3": 2.3e+21}}, "band_at_the_fermi_surface": {"slope_over_the_undoped_band's": 0.99, "with_only_the_seven_nearest_put_down_to_the_array": 0.99, "with_the_array's_own_slowing": 0.97, "weight_kept_percent": 97, "on_the_dopant_percent": 1.2, "mostly_in_its_shell": "p", "on_the_replaced_atom_when_undoped_percent": 1.6}, "scattering_potential_for_electrons_eV_ang3": 14.0}, "LAK, a meta-GGA made for gaps and bonding": {"k_mesh": "4×4×4, shifted off Γ", "spin": "It was run without spin.", "outcome": "Each dopant gives 1 free electron to the host's conduction band, or 1.5×10²¹ cm⁻³.", "undoped_gap_eV": 2.263, "gap_change_eV": -0.074, "conduction_edge": {"shift_eV": -0.12, "weight_kept_percent": 99, "on_the_dopant_percent": 0.8}, "valence_edge": {"shift_eV": -0.045, "weight_kept_percent": 93, "on_the_dopant_percent": 0.1, "split_between": [{"shift_eV": -0.212, "weight_percent": 8}, {"shift_eV": -0.032, "weight_percent": 40}, {"shift_eV": 0.023, "weight_percent": 37}]}, "free_electrons": {"with_the_dopant": {"fermi_level_above_the_conduction_edge_eV": 1.345, "fermi_level_above_the_valence_edge_eV": 3.534, "absorption_edge's_rise_eV": 1.264, "optical_mass_in_electron_masses": 0.469, "unscreened_plasma_energy_eV": 2.13}, "undoped_in_a_uniform_background": {"gap_change_eV": -0.008, "fermi_level_above_the_conduction_edge_eV": 1.366, "absorption_edge's_rise_eV": 1.351, "optical_mass_in_electron_masses": 0.461, "unscreened_plasma_energy_eV": 2.15}, "undoped_with_rigid_bands": {"fermi_level_above_the_conduction_edge_eV": 1.361, "absorption_edge's_rise_eV": 1.355, "optical_mass_in_electron_masses": 0.463, "optical_mass_by_axis": {"across c": 0.469, "along c": 0.45}, "unscreened_plasma_energy_eV": 2.14, "states_at_the_fermi_level_per_eV_cm3": 2.2e+21}}, "band_at_the_fermi_surface": {"slope_over_the_undoped_band's": 0.99, "with_only_the_seven_nearest_put_down_to_the_array": 0.98, "with_the_array's_own_slowing": 0.98, "weight_kept_percent": 98, "on_the_dopant_percent": 1.2, "mostly_in_its_shell": "p", "on_the_replaced_atom_when_undoped_percent": 1.6}, "scattering_potential_for_electrons_eV_ang3": 15.0}, "agreement": "The methods agree on the number of free carriers. At the undoped lattice the gap narrows in HSE06, r²SCAN, TASK and LAK. Against the rigid bands', the optical mass changes by no more than 8% in HSE06, r²SCAN, TASK and LAK."}, "run_times": ["PBEsol relaxation of a doped cell in VASP, 12 runs (56 atoms): 309 to 647 s each on 8 vCPUs (AMD EPYC, Intel Xeon).", "r²SCAN relaxation of a doped cell in VASP, 3 runs (56 atoms): 1,850 to 2,009 s each on 32 vCPUs (AMD EPYC).", "r²SCAN bands of the doped cell in VASP (56 atoms): 1,759 s on 32 vCPUs (Intel Xeon).", "r²SCAN stress of the doped cell in VASP (56 atoms): 1,289 s on 32 vCPUs (Intel Xeon).", "r²SCAN stress of the undoped cell in VASP (56 atoms): 788 s on 32 vCPUs (AMD EPYC).", "r²SCAN bands of the undoped cell in VASP (56 atoms): 653 s on 32 vCPUs (AMD EPYC).", "r²SCAN bands of the undoped cell with carriers in a uniform background in VASP (56 atoms): 586 s on 32 vCPUs (Intel Xeon).", "TASK bands of the doped cell in VASP (56 atoms): 1,717 s on 32 vCPUs (Intel Xeon).", "TASK bands of the undoped cell in VASP (56 atoms): 487 s on 32 vCPUs (AMD EPYC).", "TASK bands of the undoped cell with carriers in a uniform background in VASP (56 atoms): 807 s on 32 vCPUs (Intel Xeon).", "LAK bands of the doped cell in VASP (56 atoms): 1,316 s on 32 vCPUs (AMD EPYC).", "LAK bands of the undoped cell in VASP (56 atoms): 460 s on 32 vCPUs (AMD EPYC).", "LAK bands of the undoped cell with carriers in a uniform background in VASP (56 atoms): 578 s on 32 vCPUs (Intel Xeon).", "HSE06 bands of the doped cell in VASP (56 atoms): 5,887 s on 32 vCPUs (AMD EPYC).", "HSE06 bands of the undoped cell in VASP (56 atoms): 4,533 s on 32 vCPUs (AMD EPYC).", "HSE06 bands of the undoped cell with carriers in a uniform background in VASP (56 atoms): 3,535 s on 32 vCPUs (Intel Xeon)."]}